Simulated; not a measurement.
{"formula": "Cu2HgSiSe4", "space_group": "Pmn2_1", "property": "point defect", "of": {"defect": "Nd on Hg's site"}, "method": {"name": "HSE06 supercell at one k-point, with the atoms held where r²SCAN left them after a search in PBEsol, and corrected for its size, with the 4f electrons of Nd held in the core, as many as Nd³⁺ has", "program": "VASP 6.6.1, with our DFT code for the band gap and the permittivities, and pydefect 0.10.1 for the correction", "known_error": "This sort of defect wasn't checked systematically, but donors' levels deeper than 0.1 eV were 0.3 eV from measured ones on average, and anion vacancies' 0.5 eV; any level at which the 4f shell of Nd gains or loses an electron is missing, and so is any charge that needs one."}, "notes": ["Charges from +1 to −1 were calculated, in a supercell of 48 atoms whose images lie 9.5 Å apart. There, at one mean-value k-point, away from Γ, VASP relaxed eight defect structures with PBEsol, and then, with r²SCAN, the best at each charge that the defect held. A relaxation stops, often at its first step in the second functional, once it is predicted to gain under 4 meV more in the first or 8 meV in the second, and that gain is counted. One that runs out of steps may have up to 50 meV left. The size correction (after Kumagai and Oba) uses a static permittivity of 11.8 to 17.4 by axis, from our DFT code's perturbation theory with r²SCAN. That functional gives this crystal a direct gap of only 0.30 eV, so the permittivity is a rough one, from a coarse k-mesh that avoids the points of high symmetry.", "The 4f electrons of Nd are held in the core, so any band edge, level or trapping that they would bring is left out.", "A DX centre isn't ruled out, since the search has missed that deep state of charge −1 in other such donors. Only the nearest neighbours are listed, so longer bonds may be left out.", "A shallow level's depth isn't the hybrid's own, since the model takes its mass and permittivity from the study in r²SCAN.", "The remaining notes are on the crystal's structure and ground state.", "The ground state's two gaps alone don't show whether spin–orbit coupling has inverted the bands.", "r²SCAN puts Cu's and Ag's filled d levels too high, so such a compound's gap is typically 0.6 to 1.1 eV too narrow, and can close."], "structure": {"cell": {"a": 8.035, "b": 6.81, "c": 6.589}, "sites": [["Cu", "4b", 0.2517, 0.1738, 0], ["Hg", "2a", 0, 0.6493, 0.002], ["Si", "2a", 0, 0.3214, 0.4939], ["Se", "2a", 0, 0.2886, 0.8426], ["Se", "2a", 0, 0.6492, 0.4066], ["Se", "4b", 0.2268, 0.1574, 0.3642]], "relaxed_in": "r²SCAN", "starting_structure": "a calculated one from the Materials Project"}, "values": {"host_band_gap_eV": 1.05, "stable_charges": [1, 0], "transition_levels": [{"charges": "+1/0", "above_valence_band_eV": 1.05, "below_conduction_band_eV": 0.0, "kind": "shallow donor"}]}, "ground_state": {"method": "r²SCAN", "program": "our DFT code", "energy_above_hull_meV_per_atom": 0, "magnetic_order": "none"}, "notes_on_the_results": {"notes": ["VASP then ran HSE06 on two of the defect's structures and on the perfect cell, with the atoms held. Those are the states that were stable in r²SCAN or might become so, and the hybrid hasn't tested any other charge. The valence-band top is the perfect cell's highest level, moved by r²SCAN's step from its k-point to the true top, and the gap of 1.0 eV is HSE06's by our DFT code. These values leave out spin–orbit coupling, which narrows the ground state's gap by 0.02 eV.", "As the Fermi level rises through the gap, the defect's charge goes from +1 to 0. (+1/0) is shallow: no deeper state of its electron was found, and a hydrogen-like model with a calculated band mass of 0.11 free-electron masses binds it by under 0.01 eV. No negative state was found to be stable in the gap.", "Counting from the valence-band top, the study from r²SCAN's energies, in the same gap, has (+1/0) shallow, under 0.01 eV from the conduction-band bottom by a hydrogen-like model.", "At a charge of +1, it has 4 Se at 2.83 to 2.90 Å, where Hg had 4 Se at 2.67 to 2.72 Å, and lies 0.5 Å off the site."]}, "run_times": {"this_property": ["Our DFT code, HSE06 single point with band energies (16 atoms, 54 k-points, bands at 1 k-point): 3.5 min on 16 vCPUs (AMD EPYC).", "Our DFT code, r²SCAN single point with band energies (16 atoms, 54 k-points, bands at 4 k-points): 27 s on 4 vCPUs (AMD EPYC).", "Our DFT code, r²SCAN DFPT permittivity and Born charges with their ground state (16 atoms, 36 k-points): 6.0 min on 16 vCPUs (AMD EPYC).", "Our DFT code, r²SCAN DFPT Γ-point phonons with their ground state (16 atoms, 36 k-points): 62 min on 16 vCPUs (AMD EPYC).", "pydefect, finite-size charge corrections, 8 runs: 2 s each on 4 vCPUs, summing to 16 s.", "Its runs, timed or not, include those on the perfect crystal, and the semilocal search for the defect's structures."]}}